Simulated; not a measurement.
{"formula": "YScMg4", "space_group": "F-43m", "property": "orbital make-up of the electronic states", "method": {"name": "r²SCAN, with Löwdin's projections of the states", "program": "our DFT code", "known_error": "In our tests on 61 crystals, our DFT code and VASP agreed within 0.05 eV on a centre and 1 point on a share nine times in ten, but another choice of orbitals often changes a share by 10 to 60% of itself, and typically moves a centre by 0.1 eV, or by 0.3 for an early metal's d and 0.7 for a metal's p."}, "notes": ["Our DFT code projects the states on free atoms' orbitals, made orthogonal by Löwdin's method, and our own script averages over energy, so counts and shares are approximate.", "A shell's centre is the mean energy of the middle 80% of its filled states, over all its element's atoms, and its marks are the means around their 10% and 90% points. Its count includes its share of the bonds, so a formally empty shell has one too.", "Energies are from the Fermi level, and states are counted down to −17 eV. A shell may have gaps between its marks, so its centre is a mean and needn't be a level. Weight in a distant band can pull a mark far out, and the centre too.", "Densities of states are of both spins, and are converged to about 5%, except beside narrow peaks and in dips. Those at the Fermi level are averaged over about 0.1 eV, so beside a steep edge they take in its tail.", "The rest of the states lies in shells that aren't named, such as most elements' outer s, or in no orbital, as between the atoms. Most metals' empty p shells aren't projected on, so their neighbours' counts and shares take in part of that weight.", "The d shells of Y and Sc are wide enough to take in part of the neighbours' states, so their weight in the filled states and at the Fermi level can be too high."], "caution": "The crystal's structure or ground state is in some doubt; see the notes after the results.", "structure": {"cell": {"a": 8.406}, "sites": [["Y", "4a", 0, 0, 0], ["Sc", "4c", 0.25, 0.25, 0.25], ["Mg", "16e", 0.6248, 0.6248, 0.6248]], "relaxed_in": "r²SCAN", "starting_structure": "a calculated one from the Alexandria database"}, "values": {"filled_shells": {"Y 4d": {"electrons_per_atom": 2.5, "centre_eV": -1.17, "lower_mark_eV": -3.2, "upper_mark_eV": -0.2}, "Sc 3d": {"electrons_per_atom": 1.9, "centre_eV": -0.81, "lower_mark_eV": -2.6, "upper_mark_eV": -0.1}}, "states_at_the_fermi_level_per_eV_per_atom": 1.0, "mean_states_per_eV_per_atom_in_ranges_from_the_fermi_level": {"−1.5 to 0 eV": 0.67, "−0.3 to 0 eV": 0.87, "0 to 0.3 eV": 1.1, "0 to 1.5 eV": 0.76}, "shares_at_the_fermi_level_percent": {"Sc 3d": 40, "Y 4d": 29, "the rest": 31}, "states_at_the_fermi_level_per_eV_per_atom_of_its_element": {"Y 4d": 1.74, "Sc 3d": 2.39}}, "ground_state": {"method": "r²SCAN", "program": "our DFT code", "energy_above_hull_meV_per_atom": 29, "magnetic_order": "ferromagnetic", "kind_of_order_is_decided_in_this_method": false}, "notes_on_the_results": {"notes": ["Within 1.5 eV of the Fermi level the density of states, per eV and atom and averaged over about 0.1 eV, is highest (1.13) at +0.10 eV. It stays above half of that from −1.13 to +0.88 eV. Within 1.5 eV of the Fermi level it is lowest (0.38) at +1.30 eV.", "The remaining notes are on the crystal's structure and ground state.", "The magnetic order is undecided, since the lowest states are too close to rank with confidence. DFT often gives a metal weak moments that the real one lacks, so this one's may not be real."]}, "run_times": {"this_property": ["Our DFT code, r²SCAN single point with density of states (6 atoms, 8×8×8 k-mesh, 14×14×14 k-mesh for the density of states, spin-polarised): 29 s on 16 vCPUs (AMD EPYC)."]}}